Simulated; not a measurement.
{"series": "Loss of nPr from M(nPr)Cl3 as a radical, in the gas", "what_changes": "the central atom, M", "about": "These values are gathered from the members' own records, and the series may have further members that aren't given here. A pair of members is compared in the methods that have both. The methods disagree on it if two put it in opposite orders, each by more than any stated margin, and it's otherwise too close to tell if one is within that margin. Signs are counted likewise. A percentage is null where the mean size is within the margin. Agreement between methods doesn't show that they're right.", "quantities": [{"quantity": "the reaction's enthalpy at 298 K, in kJ/mol", "methods_and_checks": [{"for": ["Ti(nPr)Cl3", "Zr(nPr)Cl3", "Hf(nPr)Cl3", "V(nPr)Cl3"], "about": "Single points, in Gaussian bases, on PBE0-D3(BJ) structures, with shared vibrational and spin–orbit terms. CCSD(T) is in a triple-zeta basis, with MP2's correction to quadruple zeta. A member may never have been made. The check that follows covers only the members that are marked as within it. On 30 measured transition metals' bond enthalpies (nearly all to F, Cl or methyl, and none of them to Zr or Hf), ωB97M-V is off by a mean of 18 kJ/mol (4.8%), and passes the marks that were set beforehand."}, {"for": ["Si(nPr)Cl3", "Ge(nPr)Cl3", "Sn(nPr)Cl3"], "about": "Single points, in Gaussian bases, on PBE0-D3(BJ) structures, with shared vibrational and spin–orbit terms. CCSD(T) is in a triple-zeta basis, with MP2's correction to quadruple zeta. A member may never have been made. The check that follows covers only the members that are marked as within it. On 36 measured main-group bond enthalpies (nearly all to H, halogens or alkyls, and none of them to Ga or In), ωB97M-V is off by a mean of 10 kJ/mol (3.1%), and passes the marks that were set beforehand."}], "members": [{"member": "Ti(nPr)Cl3", "note": "It's within the check. ωB97M-V's reaction energy is 27 kJ/mol below CCSD(T)'s 233 (both electronic), so the main value is unsure.", "ωB97M-V": 196.3, "PBE0-D3(BJ)": 201.1, "r²SCAN-D4": 213.9, "ωB97M(2)": 216.9, "CCSD(T)": 222.9}, {"member": "Zr(nPr)Cl3", "ωB97M-V": 278.7, "PBE0-D3(BJ)": 272.4, "r²SCAN-D4": 262.8, "ωB97M(2)": 281.4, "CCSD(T)": 281.3}, {"member": "Hf(nPr)Cl3", "ωB97M-V": 306.4, "PBE0-D3(BJ)": 297.1, "r²SCAN-D4": 286.0, "ωB97M(2)": 310.9, "CCSD(T)": 306.4}, {"member": "V(nPr)Cl3", "note": "It's within the check. ωB97M-V's reaction energy is 28 kJ/mol below CCSD(T)'s 198 (both electronic), so the main value is unsure. The DFT code warned of VCl3 in CCSD(T) (reference not lowest), so that method's value is less sure.", "ωB97M-V": 160.2, "PBE0-D3(BJ)": 163.2, "r²SCAN-D4": 181.6, "ωB97M(2)": 191.8, "CCSD(T)": 188.0}, {"member": "Si(nPr)Cl3", "note": "It's within the check.", "ωB97M-V": 387.6, "PBE0-D3(BJ)": 364.8, "r²SCAN-D4": 345.7, "ωB97M(2)": 390.4, "CCSD(T)": 383.4}, {"member": "Ge(nPr)Cl3", "note": "It's within the check.", "ωB97M-V": 318.9, "PBE0-D3(BJ)": 308.6, "r²SCAN-D4": 289.7, "ωB97M(2)": 332.2, "CCSD(T)": 332.0}, {"member": "Sn(nPr)Cl3", "note": "It's within the check.", "ωB97M-V": 277.6, "PBE0-D3(BJ)": 265.3, "r²SCAN-D4": 246.2, "ωB97M(2)": 286.5, "CCSD(T)": 284.5}], "agreement": {"margin": 4.0, "all methods": {"on_each_member's_sign": {"agree": 7, "disagree": 0}, "on_each_pair's_order": {"agree": 19, "disagree": 1, "too_close_to_tell": 1}}, "PBE0-D3(BJ) against ωB97M-V": {"on_each_member's_sign": {"agree": 7, "disagree": 0}, "on_each_pair's_order": {"agree": 20, "disagree": 0, "too_close_to_tell": 1}, "mean_difference": -7.6, "mean_absolute_difference_as_percent_of_the_mean_size": 3.6, "mean_absolute_difference_in_changes_between_members_as_percent_of_their_mean_size": 12.3}, "r²SCAN-D4 against ωB97M-V": {"on_each_member's_sign": {"agree": 7, "disagree": 0}, "on_each_pair's_order": {"agree": 19, "disagree": 0, "too_close_to_tell": 2}, "mean_difference": -14.3, "mean_absolute_difference_as_percent_of_the_mean_size": 9.2, "mean_absolute_difference_in_changes_between_members_as_percent_of_their_mean_size": 31.5}, "ωB97M(2) against ωB97M-V": {"on_each_member's_sign": {"agree": 7, "disagree": 0}, "on_each_pair's_order": {"agree": 20, "disagree": 0, "too_close_to_tell": 1}, "mean_difference": 12.1, "mean_absolute_difference_as_percent_of_the_mean_size": 4.4, "mean_absolute_difference_in_changes_between_members_as_percent_of_their_mean_size": 13.7}, "CCSD(T) against ωB97M-V": {"on_each_member's_sign": {"agree": 7, "disagree": 0}, "on_each_pair's_order": {"agree": 20, "disagree": 0, "too_close_to_tell": 1}, "mean_difference": 10.4, "mean_absolute_difference_as_percent_of_the_mean_size": 4.2, "mean_absolute_difference_in_changes_between_members_as_percent_of_their_mean_size": 16.7}}}, {"quantity": "the length of the bond that breaks, in Å", "methods_and_checks": ["Relaxed in PBE0-D3(BJ), in the DFT code. On 33 measured gas-phase bond lengths, PBE0-D3(BJ) is off by a mean of 0.009 Å (0.5%), and passes the marks that were set beforehand."], "members": [{"member": "Ti(nPr)Cl3", "PBE0-D3(BJ)": 2.019}, {"member": "Zr(nPr)Cl3", "PBE0-D3(BJ)": 2.159}, {"member": "Hf(nPr)Cl3", "PBE0-D3(BJ)": 2.162}, {"member": "V(nPr)Cl3", "PBE0-D3(BJ)": 1.969}, {"member": "Si(nPr)Cl3", "PBE0-D3(BJ)": 1.847}, {"member": "Ge(nPr)Cl3", "PBE0-D3(BJ)": 1.929}, {"member": "Sn(nPr)Cl3", "PBE0-D3(BJ)": 2.136}]}]}